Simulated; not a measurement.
{"formula": "Y2TaRuSi2", "space_group": "P-4m2", "property": "Mössbauer parameters", "of": {"nucleus": "99Ru"}, "method": {"name": "r²SCAN", "program": "dft", "known_error": "In our tests its isomer shifts missed 11 measured ones by 0.06 mm/s on average, of a range of 1.9."}, "notes": ["The parameters are for atoms at rest. Velocities are for the γ ray of 89.4 keV. The coupling is eQVzz, for the excited level's tabulated quadrupole moment Q of +231 mb (Stone, IAEA, INDC(NDS)-0833, 2021).", "The hyperfine field rests on the calculated magnetic order, leaves out its orbital and dipolar parts, which can be as large, and isn't given as a value. In our tests on two oxides, with parallel spins, it was 0.9 and 2.9 times the measured one.", "The isomer shift is against Ru metal, from the density at the nucleus by a straight line that is fitted to the measured shifts of 11 sites. Four of those are complex ions, which we calculated in salts of our own choice. We haven't compared this nucleus's calculated couplings with measured ones.", "Spin–orbit coupling is left out, which can move the gradients at and beside Ta. In our tests it moved some heavy elements' by next to nothing, and Bi's in Bi₂Se₃ by over half.", "The gradients are those of the magnetic state, whose order, uneven filling of the orbitals or slight distortion can give a site a gradient or an asymmetry that the structure's symmetry forbids.", "The remaining notes are on the crystal's structure and ground state.", "r²SCAN can give a metal moments that are too large, or that the real one lacks, and can choose the wrong order."], "values": {"sites": {"Ru": {"isomer_shift_mm_per_s": -0.24, "quadrupole_coupling_mm_per_s": 0.46, "Vzz_1e21_V_per_m2": 5.88, "asymmetry": 0, "Vzz_axis": "along c", "contact_hyperfine_field_T": null}}}, "structure": {"cell": {"a": 3.953, "c": 7.526}, "sites": [["Y", "2g", 0, 0.5, 0.3477], ["Ta", "1a", 0, 0, 0], ["Ru", "1b", 0.5, 0.5, 0], ["Si", "2g", 0, 0.5, 0.7748]], "relaxed_in": "r²SCAN", "starting_structure": "a calculated one from the Open Quantum Materials Database"}, "ground_state": {"method": "r²SCAN", "program": "dft", "energy_above_hull_meV_per_atom": 75, "magnetic_order": "antiferromagnetic"}, "notes_on_the_results": {"notes": ["At Ru the calculation gives a contact hyperfine field of zero.", "By Löwdin's projections, Ru's d orbitals hold 7.36 electrons, and dxy + dx²−y² − (dxz + dyz)/2 − dz² is +0.06, with z along the axis of Vzz. These counts move charge from anions to cations, so they compare only between sites with like neighbours, and to about 0.03 electron. A positive imbalance makes Vzz more positive, but uneven p orbitals, which aren't counted, often outweigh it."]}, "run_times": {"this_property": ["r²SCAN single point with electric field gradients, 2 runs (12 atoms, spin-polarised): 38 s (768 k-points) and 42 s (392 k-points) on 16 vCPUs (Intel Xeon).", "r²SCAN single point (12 atoms, 392 k-points, spin-polarised): 38 s on 16 vCPUs (Intel Xeon).", "Together these used 31 vCPU-minutes."]}}